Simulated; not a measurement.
{"formula": "AuGaSn2", "space_group": "R3m", "property": "optical response and colour of a metal", "method": {"name": "r²SCAN", "program": "dft", "known_error": "In our tests on 21 metals, its reflectance near 633 nm missed the measured one by 4 percentage points in the median, but by 19 to 28 in copper, TiN and AuAl₂, and in an earlier test by 38 in VN."}, "notes": ["The spectrum is that of independent particles, without local fields or spin–orbit coupling. The free electrons' damping isn't calculated, but taken as 0.1 eV. The transitions between bands are smeared by 0.1 eV, and their lifetimes, which would smooth peaks and dips, are left out.", "A reflectance is a flat surface's at normal incidence, and the colour is that of its mirror reflection in daylight. They and ε are means over polarisations. The film is free-standing and has that mean ε, and the sunlight is AM1.5G. The sphere is far smaller than the wavelength, and a value for a range is a mean over photon energy. The dip is the lowest clear local minimum from 390 to 750 nm, and its place is only rough.", "r²SCAN puts the filled d bands of Au too high, so any transitions from them begin too low, in a true metal by some tenths of an eV.", "The lowest plasmon is taken as the first energy at which ε₁ rises through zero with an ε₂ under 2, or under 5 if that zero is sharp. The strongest peak of energy loss can lie far higher. Over 8 eV ε₁ often grazes zero, so the plasmon can be many eV wide, and another zero could have counted. Its energy hasn't been tested against measurement.", "The remaining notes are on the crystal's structure and ground state.", "r²SCAN puts grey tin, the reference for Sn, about 0.1 eV per atom too far below white tin, the metal (against the real difference in Mehl et al., arXiv:2010.07168). So a metal's formation energy can be about 0.1 eV too high for each Sn atom, as our fit to measured intermetallics also finds, with a wide scatter. That changes its energy above the hull only where elemental Sn is a competing phase."], "values": {"unscreened_plasma_energy_of_free_electrons_eV": 7.76, "least_unscreened_plasma_energy_over_polarisations_eV": 7.37, "polarisation_of_plasmon_and_onset": "along c", "lowest_plasmon_eV": 12.67, "interband_onset_eV": null, "reflectance_percent": {"450 nm": 72, "550 nm": 72, "633 nm": 75, "650 nm": 76}, "permittivity_at_633_nm": {"ε1": -22, "ε2": 20}, "dip_in_reflectance": {"wavelength_nm": 520, "reflectance_percent": 70}, "interband_ε2": {"0.5 eV": 68, "0.75 eV": 66, "1 eV": 73, "1.25 eV": 46, "1.5 eV": 28, "2 eV": 19, "3 eV": 13, "5 eV": 3.7}, "plasmonic_quality_−ε1/ε2_at_633_nm": 1.1, "colour_CIELAB": {"L*": 88, "a*": 3, "b*": 0, "C*": 3}, "sunlight_absorbed_by_an_opaque_piece_percent": 21, "daylight_through_a_10_nm_film_percent": 19, "width_of_hyperbolic_range_eV": 0.0, "absorption_of_a_small_sphere_in_water_um2_per_um3": {"400 to 700 nm": 9.6, "700 to 1350 nm": 2.3}, "mean_interband_ε2_from_800_to_2500_nm": 57}, "structure": {"cell": {"a": 4.305, "c": 17.878}, "sites": [["Au", "3a", 0, 0, 0], ["Ga", "3a", 0, 0, 0.1598], ["Sn", "3a", 0, 0, 0.409], ["Sn", "3a", 0, 0, 0.5863]], "relaxed_in": "r²SCAN", "starting_structure": "a calculated one from the Alexandria database"}, "ground_state": {"method": "r²SCAN", "program": "dft", "energy_above_hull_meV_per_atom": 141, "magnetic_order": "none"}, "notes_on_the_results": {"notes": ["The free electrons' plasma energy is 7.76 eV (7.4 across c and 8.5 along c). The plasmon is given for light polarised along c, where the crystal conducts best. With the transitions between bands, the lowest plasmon lies at 12.67 eV, where that polarisation's ε₁ rises through zero and ε₂, with the free electrons' part, is 0.57.", "Up to 8 eV, the mean ε₂ of the transitions between bands has a local peak of 72 at 0.6 eV. For light polarised along c, the ε₂ of the transitions between bands is already over 1 at 0.3 eV, the lowest energy that is looked at, so no onset is given. A clear window, in which it stays under 1 just above the plasmon, is looked for only where the plasmon lies under 5 eV.", "At 633 nm, by axis, ε is −14 + 21i across c and −37 + 19i along c. Depending on the polarisation, it reflects 70% across c and 87% along c, a contrast of 17 points.", "The absorption of a small sphere of it in water has no strong, clear peak between 0.5 and 5 eV, but rises to 118 μm² per μm³ by 5 eV. The sphere's plasmon needs ε₁ near −3.5 and a small ε₂."]}, "run_times": {"this_property": ["r²SCAN single point with independent-particle optics (4 atoms, 700 k-points, 175-point k-mesh for the optics, 60 bands, k·p interpolation between the k-points): 42 s on 4 vCPUs (Intel Xeon)."]}}